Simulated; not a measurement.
{"formula": "Au2Zn5", "space_group": "C2/c", "property": "Mössbauer parameters", "of": {"nucleus": "197Au"}, "method": {"name": "r²SCAN", "program": "dft", "known_error": "Those of linear gold(I) were 11 to 38% too small, and those of square-planar gold(III) up to 1.9 mm/s off, most of all where the measured one is near zero."}, "notes": ["Spin–orbit coupling is left out, which can move the gradients at and beside Au. In our tests it moved some heavy elements' by next to nothing, and Bi's in Bi₂Se₃ by over half.", "The line was fitted to shifts from −1.47 to +2.45 mm/s, so one outside that range may be further off."], "values": {"sites": {"Au": {"isomer_shift_mm_per_s": null, "quadrupole_splitting_mm_per_s": -1.04, "Vzz_1e21_V_per_m2": -9.19, "asymmetry": 0.66, "Vzz_axis": "towards a neighbouring Zn"}}}, "structure": {"cell": {"a": 14.192, "b": 4.566, "c": 7.177, "beta": 102.51}, "sites": [["Au", "8f", 0.1231, 0.1837, 0.1007], ["Zn", "4e", 0, 0.825, 0.25], ["Zn", "8f", 0.0716, 0.3211, 0.4279], ["Zn", "8f", 0.1931, 0.3053, 0.7849]], "relaxed_in": "r²SCAN", "starting_structure": "a calculated one from the Alexandria database"}, "ground_state": {"method": "r²SCAN", "program": "dft", "energy_above_hull_meV_per_atom": 26, "magnetic_order": "none"}, "notes_on_the_results": {"notes": ["The parameters are for atoms at rest. Velocities are for the γ ray of 77.3 keV. The splitting has the sign of eQVzz, for the ground level's tabulated quadrupole moment Q of +547 mb (Stone, IAEA, INDC(NDS)-0833, 2021).", "At Au the isomer shift comes out as +3.91 mm/s.", "By Löwdin's projections in the DFT code, Au's d orbitals hold 9.77 electrons, and dxy + dx²−y² − (dxz + dyz)/2 − dz² is +0.01, with z along the axis of Vzz. These counts move charge from anions to cations, so they compare only between sites with like neighbours, and to about 0.03 electron. A positive imbalance makes Vzz more positive, but uneven p orbitals, which aren't counted, often outweigh it.", "The isomer shift is against a source in Pt, from the density at the nucleus by a straight line that is fitted to the measured shifts of 12 sites. It misses those by nearly a fifth of their range, so the shift isn't given as a value."]}, "run_times": {"this_property": ["r²SCAN single point with electric field gradients (14 atoms, 972 k-points): 71 s on 16 vCPUs (Intel Xeon).", "r²SCAN single point with electric field gradients on a coarser k-mesh as a check (14 atoms, 432 k-points): 46 s on 4 vCPUs (Intel Xeon).", "r²SCAN single point (14 atoms, 432 k-points): 27 s on 16 vCPUs (AMD EPYC).", "Together these used 29 vCPU-minutes."]}}